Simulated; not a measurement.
{"property": "capture of carriers at a defect's level", "host": "silicon", "formula": "Si", "space_group": "Fd-3m", "defect": "Zn on a site of Si next to an interstitial H", "symbol": "Zn_Si–H_i", "level": "(0/-1)", "series": ["Capture at the levels of Zn_Si–H_i in silicon", "Capture at the (0/-1) level of Zn_Si in silicon, alone and with a neighbouring defect", "Capture at the (0/-1) level of H_i in silicon, alone and with a neighbouring defect"], "method": "Every value is calculated by DFT, and not measured, in our plane-wave PAW DFT code. Each is under its method's name: the screened hybrid HSE06; DD-r²SCAN, which is r²SCAN with a share of 1/ε∞ = 0.089 of unscreened exact exchange; the middle-range hybrid HISS; or plain r²SCAN, whose gap is too narrow. The cell has 216 sites, on r²SCAN's lattice, with a shifted 2×2×2 k-mesh and smooth cutoffs centred on 480 eV (HSE06 and HISS) and 510 eV (DD-r²SCAN and r²SCAN). Each charge's start came from a search of many sites, shapes and spins in r²SCAN and HSE06, on an earlier build. HSE06 relaxed those starts. To find two states that a downhill path joins, one charge's structure is then given the other charge and relaxed. Each method relaxed both states at those spins, and followed each along the line through the minima, with closed shells kept unpolarised. Lower electronic states were searched for at both minima's structures, and not at the other points. The points take a looser SCF tolerance than the default, which moved a test's energy by under 0.2 meV. Where the carrier leaves its orbital on the defect, the difference of the two curves is extended as a straight line. Levels have Kumagai and Oba's correction (Phys. Rev. B 89, 195205), and count from that method's own band edges. Cross-sections follow Alkauskas, Yan and Van de Walle (Phys. Rev. B 90, 075202), on each method's anharmonic curves. All take HSE06's electron–phonon coupling with the bands within 26 meV of the edge, uncorrected for the cell's charge, and a point charge's Sommerfeld factor at HSE06's harmonic mean mass. That analysis is by our own code. There is no spin–orbit coupling, dispersion term, vibrational entropy or narrowing of the gap by vibrations.", "lab_check": {"result": "This kind missed most of the marks that were set before it was compared with measurements. Only its levels passed. The figures are HSE06's, mostly for Si, Ge and GaN, and no gate oxide or silicon nitride was checked.", "levels": "Passed in HSE06 and DD-r²SCAN, and missed in the other two. 55 of 57 were found, and missed by 0.13 eV on average (10% of the gap), and by up to 0.67. DD-r²SCAN's missed by 0.13, HISS's by 0.18 and r²SCAN's by 0.28. Differences within a host missed by 0.14 eV, which is 90% of their mean size, though those over 0.2 eV had the right sign in 93% of pairs. The only three in oxides (Ga₂O₃ and ZnO) were all about 0.4 eV too shallow (34 to 71% of their depth). HSE06's gaps of GaN and AlN are 8% too narrow, and the other hybrids' 5 to 16% too wide. Oxides' gaps may be further off.", "relaxation_energies": "Missed. 20 were too large by 0.17 eV on average (53% of the measured mean), as an offset and not a factor, and the other hybrids' were larger still. In GaN about 0.07 eV of that comes from how the measured ones are defined. Changes within a host were good to 28%, and those over 0.1 eV had the right sign in 96% of pairs. Ten phonon energies were 37% too low, largely as they leave out the ions beyond the cell.", "light": "Missed. All 16 energies were too low, by 0.45 eV on average (17%; DD-r²SCAN's missed by 12% and HISS's by 11%) and by up to 1.3 in ZnO, though changes over 0.2 eV within a host all had the right sign. Ten widths in GaN were within 11% on average, but their order was unreliable.", "cross_sections": "Missed badly. 30 of 44 got a value. The 16 that release under three times their relaxation energy were off by a median factor of 10, and by up to 10⁵. The other 14 were off by a median factor of about 6,000, and by up to 10¹⁰ or more, nearly all too low, as were all 7 at attractive centres.", "barriers": "Missed. The cross-sections' own had a value for only 11, which missed by 0.02 eV on average, or as much as their size. Of the 16 classical barriers on the curves, 8 were under 0.1 eV, and the rest were 0.12 to 2.3 eV. So a high barrier or a small cross-section here doesn't show that the real capture is slow."}, "known_error": "A random sample, of 69 levels of 25 defects, was repeated in HSE06 in a cell about twice as large, at one k-point. In gaps over 2 eV the levels moved by 0.3% of the gap on average, the relaxation energies by 1.5% of their mean and the barriers by 5% of theirs. In narrower gaps those were 1.3%, 7% and 27%, the last mostly in a few cases. Cross-sections typically moved under twofold, but at worst by over 10⁵ (in Ge). By the later, fuller set of those repeats, about one in nine distances between the minima, and one in seven Huang–Rhys factors, moved by 10% or more. Searching 26 crossings in all coordinates changed their barriers by about 20% of their mean, and lowered 5 by over 0.1 eV. In a small cell, VASP's HSE06 repeated 172 sums of the two relaxation energies to 0.3% of their mean in the wider gaps, and to 0.5% in the narrower. In one more it ended in another electronic state, and was 55% higher. A barrier that rests on an extended curve is rough. Searching 61 defects again, with three times the random moves, found a lower state at 7 of their 183 stable charges (4%).", "definitions": "Q is the mass-weighted distance along the straight line from the higher charge's minimum (x = 0) to the lower's (x = 1). A charge's relaxation energy is its energy at the other's structure above its own minimum. Its phonon energy is from the cell's curvature along Q about that minimum, and its Huang–Rhys factor counts the phonons in its relaxation. A barrier on the curves is the least classical energy at which the two states meet, with the carrier at its band's edge. Tunnelling or a crossing off the line can make a real activation energy far lower, and a repulsive centre's field adds to it. Marcus's is (released − λ)²/4λ, for the mean relaxation energy λ, where the two are within twofold. A capture is inverted if it releases more than the final charge's relaxation energy. Light's energies are vertical ones, between the level and that band's edge. They're given where they lie in the gap and both charges keep the carrier on the defect, and don't show that it glows. A width is at half height, for a Gaussian. It takes one vibration along the line for all those in the cell, and so is narrower than they would give wherever soft and stiff ones both take part. A cross-section is for direct capture by many phonons alone, into one final structure, and is the coefficient over √(3kT/m), with the density-of-states mass. It leaves out capture through excited or hydrogen-like states, other vibrations, Auger capture and light, so a real one can be far larger. The carrier is taken to be in its band, though many oxides trap holes by themselves. A host's atom between the sites, with an empty site beside it, has sometimes just swung aside by about 1 Å, with its bonds whole. A small v is a vacancy.", "notes_with_values_in_HSE06_unless_they_name_another_method": ["Some of these results are doubtful; see the notes after them."], "band_gap_eV": {"HSE06": 1.14, "DD-r²SCAN": 1.15, "HISS": 1.42, "r²SCAN": 0.77}, "level_above_valence_band_eV": {"HSE06": 0.27, "DD-r²SCAN": 0.26, "HISS": 0.41}, "distance_between_the_minima_u½Å": {"HSE06": 1.3, "DD-r²SCAN": 1.2, "HISS": 1.49}, "longest_move_of_an_atom_Å": {"HSE06": 0.08, "DD-r²SCAN": 0.07, "HISS": 0.11}, "states": [{"charge": 0, "net_spin_μB": 1, "structure_in_HSE06": "One H lies between the sites, with 1 Si at 1.50 Å and 1 Zn at 1.74 Å. One Zn lies 0.46 Å from a 4-fold site of Si, with 1 H at 1.74 Å and 3 Si at 2.32 to 2.49 Å. Those two atoms are 1.74 Å apart.", "relaxation_is_a_rough_one_from_an_extended_curve_in": "HSE06 and DD-r²SCAN", "relaxation_energy_eV": {"HSE06": 0.12, "DD-r²SCAN": 0.1, "HISS": 0.16}, "phonon_energy_meV": {"HSE06": 24, "DD-r²SCAN": 24, "HISS": 24}, "Huang_Rhys_factor": {"HSE06": 5.0, "DD-r²SCAN": 4.4, "HISS": 6.7}}, {"charge": -1, "net_spin_μB": 0, "structure_in_HSE06": "One H lies between the sites, with 1 Si at 1.49 Å and 1 Zn at 1.73 Å. One Zn lies 0.45 Å from a 4-fold site of Si, with 1 H at 1.73 Å and 3 Si at 2.32 to 2.35 Å. Those two atoms are 1.73 Å apart.", "relaxation_energy_eV": {"HSE06": 0.15, "DD-r²SCAN": 0.13, "HISS": 0.21}, "phonon_energy_meV": {"HSE06": 29, "DD-r²SCAN": 28, "HISS": 30}, "Huang_Rhys_factor": {"HSE06": 5.3, "DD-r²SCAN": 4.6, "HISS": 7.0}}], "electron_capture": {"reaction": "Zn_Si–H_i(0) + e⁻ → Zn_Si–H_i(-1)", "centre": "neutral", "energy_released_eV": {"HSE06": 0.87, "DD-r²SCAN": 0.89, "HISS": 1.02}, "barrier_rests_on_an_extended_curve_in": "HSE06, DD-r²SCAN and HISS", "barrier_on_the_curves_eV": {"HSE06": 0.72, "DD-r²SCAN": 0.86, "HISS": 0.73}, "Marcus's_barrier_eV": {"HSE06": 0.99, "DD-r²SCAN": 1.27, "HISS": 0.93}, "emitted_light_eV": {"HSE06": 0.72, "DD-r²SCAN": 0.76, "HISS": 0.81}, "its_width_at_0_K_eV": {"HSE06": 0.16, "DD-r²SCAN": 0.15, "HISS": 0.18}, "absorbed_light_that_frees_the_carrier_eV": {"HISS": 1.18}, "doubts_on_the_cross_section": "In HSE06 the capture releases over three times its relaxation energy, where one vibration gives far too little, and other routes usually take over.", "direct_multiphonon_cross_section_at_300_K_cm²": {"HSE06": 2.1e-23, "DD-r²SCAN": "under 1e-24", "HISS": 9e-24}, "in_HSE06": {"coupling_eV_per_u½Å": 0.009, "coupling_taken_at": "Zn_Si–H_i(0)", "Sommerfeld_factor_at_300_K": 1.0, "coefficient_at_300_K_cm³_per_s": 4.3e-16, "cross_section_cm²": {"150 K": "under 1e-24", "450 K": 1.3e-21}, "its_activation_energy_near_300_K_eV": 0.26}}, "hole_capture": {"reaction": "Zn_Si–H_i(-1) + h⁺ → Zn_Si–H_i(0)", "centre": "attractive", "energy_released_eV": {"HSE06": 0.27, "DD-r²SCAN": 0.26, "HISS": 0.41}, "barrier_rests_on_an_extended_curve_in": "HSE06, DD-r²SCAN and HISS", "barrier_on_the_curves_eV": {"HSE06": 0.06, "DD-r²SCAN": "0.1 to 0.2, by where the extension begins", "HISS": 0.14}, "Marcus's_barrier_eV": {"HSE06": 0.03, "DD-r²SCAN": 0.04, "HISS": 0.06}, "emitted_light_eV": {"HISS": 0.24}, "its_width_at_0_K_eV": {"HISS": 0.14}, "absorbed_light_that_frees_the_carrier_eV": {"HSE06": 0.42, "DD-r²SCAN": 0.39, "HISS": 0.62}, "doubts_on_the_cross_section": "A value over 7.5e-14 cm² passes what s-wave scattering allows at 300 K, so it only shows that the capture is very fast.", "direct_multiphonon_cross_section_at_300_K_cm²": {"HSE06": 1.3e-13, "HISS": 2.5e-14}, "its_range_among_the_hybrids_in_decades": 0.7, "in_HSE06": {"coupling_eV_per_u½Å": 0.049, "coupling_taken_at": "Zn_Si–H_i(0)", "Sommerfeld_factor_at_300_K": 6.9, "coefficient_at_300_K_cm³_per_s": 2.1e-06, "cross_section_cm²": {"150 K": 1.5e-13, "450 K": 1.3e-13}, "its_activation_energy_near_300_K_eV": 0.0}}, "agreement_between_methods": {"the_level_lies": {"in the gap's lower half": "HSE06, DD-r²SCAN and HISS"}, "the_lower_barrier_on_the_curves_is": {"the hole's": "HSE06 and HISS"}, "the_electron's_capture_is": {"inverted": "HSE06, DD-r²SCAN and HISS"}, "the_hole's_capture_is": {"inverted": "HSE06, DD-r²SCAN and HISS"}, "range_of_λ_among_the_hybrids_as_percent_of_its_mean": 47}, "atoms_in_HSE06": {"orbital_that_takes_the_carrier": "By Löwdin's projections at x = 0.5 and one k-point, which can make like atoms differ, it has 32% on Si4 (mostly p) and 7% on Si3 (mostly p), and 16% on the half of the atoms that is furthest from the defect.", "bonds_and_near_distances_that_change_most_Å_from_0_to_-1": ["Si4–Zn1 2.494 → 2.348", "Si7–Si12 2.362 → 2.339", "Si3–Si11 2.352 → 2.329", "Si10–Si2 2.352 → 2.329", "Si14–Si9 2.370 → 2.347", "Si13–Si8 2.369 → 2.347"], "columns": "atom | place at x = 0, in Å from the defect's middle | move to x = 1, in Å | moments at x = 0 and 1, in μB", "nearest_atoms": ["Zn1 | 0.71 0.36 0.36 | -0.06 0.04 0.04 | 0.13 0.00", "H1 | -0.71 -0.36 -0.36 | -0.01 0.00 0.01 | 0.01 0.00", "Si1 | -1.23 -1.35 -1.35 | 0.02 0.00 0.00 | 0.01 0.00", "Si2 | 1.75 -1.27 1.64 | 0.01 0.01 -0.07 | 0.04 0.00", "Si3 | 1.75 1.64 -1.27 | 0.01 -0.07 0.00 | 0.04 0.00", "Si4 | -1.05 1.61 1.61 | 0.04 -0.04 -0.04 | 0.25 0.00", "Si5 | -2.44 0.16 -2.65 | 0.01 0.00 0.01 | 0.00 0.00", "Si6 | -2.44 -2.65 0.16 | 0.01 0.01 0.00 | 0.00 0.00", "Si7 | 0.39 2.91 2.91 | -0.06 0.00 0.00 | 0.03 0.00", "Si8 | -2.36 2.88 0.14 | -0.01 0.01 0.05 | 0.03 0.00", "Si9 | -2.36 0.14 2.88 | -0.01 0.05 0.01 | 0.03 0.00", "Si10 | 3.08 -2.56 0.19 | 0.02 -0.02 0.00 | 0.03 0.00", "Si11 | 3.08 0.19 -2.56 | 0.02 0.00 -0.02 | 0.03 0.00", "Si12 | -1.00 4.26 4.26 | 0.00 0.01 0.01 | 0.03 0.00", "Si13 | -3.73 4.24 1.51 | -0.01 0.01 0.00 | 0.03 0.00", "Si14 | -3.73 1.51 4.24 | -0.01 0.00 0.01 | 0.03 0.00"]}, "curves_in_HSE06": {"columns": "x | Q in u½Å | the cell's energy in eV above its own minimum, of Zn_Si–H_i(0) | of Zn_Si–H_i(-1). Brackets mark a point that the curve leaves out, as one charge's electrons are changing their state there or before it, and a dash one that wasn't obtained.", "points": ["-5.08 | -6.59 | 2.564 | (3.687)", "-3.62 | -4.70 | 1.379 | (2.432)", "-2.31 | -3.00 | 0.587 | 1.395", "-1.09 | -1.42 | 0.135 | 0.612", "0.00 | 0.00 | 0.000 | 0.152", "0.25 | 0.32 | 0.007 | 0.087", "0.50 | 0.65 | 0.029 | 0.040", "0.75 | 0.97 | 0.066 | 0.010", "1.00 | 1.30 | (0.098) | 0.000", "1.93 | 2.51 | (0.272) | 0.159", "2.78 | 3.61 | – | 0.636", "3.56 | 4.62 | – | 1.440", "4.31 | 5.59 | – | 2.648"]}, "host_crystal": {"primitive_cell_Å": ["0.0000 2.7221 -2.7221", "-2.7221 -2.7221 0.0000", "0.0000 2.7221 2.7221"], "supercell_matrix": [[-3, -6, -3], [-3, 0, 3], [-3, 0, -3]], "nearest_image_Å": 16.3, "means_over_directions_in_HSE06": {"optical_permittivity": 11.22, "static_permittivity": 11.2}, "masses_of_one_band_and_valley_in_HSE06": {"electron": {"density_of_states": 0.32, "harmonic_mean": 0.26}, "hole": {"density_of_states": 0.57, "harmonic_mean": 0.22}}}, "notes_on_the_results": {"notes_with_values_in_HSE06_unless_they_name_another_method": ["In DD-r²SCAN the range of the hole's barrier includes an extension from a point at which two orbitals seem to mix, which tends to be too high.", "In DD-r²SCAN the curves leave out one or more points at or between the minima, from where the energy or slope breaks from their trend, so barriers beyond that are less sure.", "In r²SCAN a carrier spread over the cell on relaxing, so there are no values."]}, "run_times": ["HSE06 relaxation and search for lower electronic states in our DFT code, 3 runs (217 atoms): 39 to 122 s each on one H200.", "HSE06 in our DFT code: both charges' relaxations, the points of both curves, and the searches for lower electronic states (217 atoms): 433 s on one H200.", "HSE06 relaxation of the perfect supercell, and band edges in the primitive cell, in our DFT code (216 atoms): 28 s on one H200.", "HSE06 electron–phonon couplings with the band edges in our DFT code (217 atoms): 504 s on one H200.", "DD-r²SCAN in our DFT code: both charges' relaxations, the points of both curves, and the searches for lower electronic states (217 atoms): 662 s on one H200.", "DD-r²SCAN relaxation of the perfect supercell, and band edges in the primitive cell, in our DFT code (216 atoms): 21 s on one H200.", "HISS in our DFT code: both charges' relaxations, the points of both curves, and the searches for lower electronic states (217 atoms): 463 s on one H200.", "HISS relaxation of the perfect supercell, and band edges in the primitive cell, in our DFT code (216 atoms): 29 s on one H200.", "r²SCAN in our DFT code: both charges' relaxations, the points of both curves, and the searches for lower electronic states (217 atoms): 2,720 s on 32 vCPUs (AMD EPYC).", "r²SCAN relaxation of the perfect supercell, and band edges in the primitive cell, in our DFT code (216 atoms): 48 s on 32 vCPUs (AMD EPYC)."]}